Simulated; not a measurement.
{"formula": "ZrTi3N4", "space_group": "Pm-3m", "property": "vacancy", "of": {"defect": "N vacancy", "site": ["N", "1b", 0.5, 0.5, 0.5], "charge": 0}, "method": {"name": "r²SCAN supercell, relaxed in a fixed cell", "program": "dft", "known_error": "In 25 pure metals the vacancy's energy was 0.3 eV from the measured one on average and up to 1.1 eV off; no alloy or metallic compound was checked, and of magnetic compounds only two oxides, whose O vacancies were 0.3 and 0.9 eV too high."}, "notes": ["It is in a supercell of 72 atoms that repeats every 9.7 Å.", "In the compound the chemical potential of N is at most its element's, and wherever it is lower, the vacancy costs less by as much.", "An element's sites are numbered in the order in which the structure lists them."], "values": {"formation_energy_with_its_atom_put_in_its_element_eV": 2.8, "the_same_with_no_atom_moved_eV": 3.14, "element_as": "N₂ molecules", "change_of_net_moment_muB": 0.0}, "structure": {"cell": {"a": 4.343}, "sites": [["Zr", "1a", 0, 0, 0], ["Ti", "3c", 0, 0.5, 0.5], ["N", "1b", 0.5, 0.5, 0.5], ["N", "3d", 0.5, 0, 0]], "relaxed_in": "r²SCAN", "starting_structure": "an ordered model of a disordered alloy, made by putting other elements into a structure from the Materials Project or the Crystallography Open Database and relaxing it with the learned potential PET-OMat"}, "ground_state": {"method": "r²SCAN", "program": "dft", "energy_above_hull_meV_per_atom": 74, "magnetic_order": "none"}, "notes_on_the_results": {"notes": ["Of the sites that DFT relaxed, the cheapest is N1.", "Relaxing moves the nearest atoms: 6 Ti by 0.12 Å outwards on average.", "A learned potential (PET-OMat) gave DFT its first guesses, and found no other low minimum by pushing the atoms around this vacancy. Also relaxed: N2, 0.36 eV higher (its largest move is Ti's 0.09 Å). That comparison is only on the relaxation's coarser k-points."]}, "run_times": {"this_property": ["The learned potential PET-OMat, relaxations of a supercell with a vacancy (71 atoms, 2 defect positions): 38 s on 16 vCPUs (AMD EPYC).", "r²SCAN relaxation in a fixed cell, 3 runs (3×3×3 k-mesh): from 19 s (72 atoms, 4 steps) to 53 s (71 atoms, 5 steps) on 16 vCPUs (AMD EPYC), summing to 95 s.", "r²SCAN single point, 5 runs (71 atoms): from 38 s (3×3×3 k-mesh, spin-polarised) to 67 s (6×6×6 k-mesh) on 16 vCPUs (AMD EPYC), summing to 4.3 min.", "r²SCAN single point, 4 runs: from 12 s (8 atoms, 243 k-points) to 1.7 min (71 atoms, 3×3×3 k-mesh) on 4 vCPUs, summing to 3.7 min.", "Together these used 2.0 vCPU-hours.", "Its runs, timed or not, include those on the perfect crystal, but not any shared ones behind its element's energy."]}}